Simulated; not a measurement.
{"formula": "SrCu2In", "space_group": "R-3m", "property": "orbital make-up of the electronic states", "method": {"name": "r²SCAN, with Löwdin's projections of the states", "program": "our DFT code", "known_error": "In our tests on 61 crystals, our DFT code and VASP agreed within 0.05 eV on a centre and 1 point on a share nine times in ten, but another choice of orbitals often changes a share by 10 to 60% of itself, and typically moves a centre by 0.1 eV, or by 0.3 for an early metal's d and 0.7 for a metal's p."}, "notes": ["Our DFT code projects the states on free atoms' orbitals, made orthogonal by Löwdin's method, and our own script averages over energy, so counts and shares are approximate.", "A shell's centre is the mean energy of the middle 80% of its filled states, over all its element's atoms, and its marks are the means around their 10% and 90% points. Its count includes its share of the bonds, so a formally empty shell has one too.", "Energies are from the Fermi level, and states are counted down to −12 eV, or −17 for In 5s and In 5p. A shell may have gaps between its marks, so its centre is a mean and needn't be a level. Weight in a distant band can pull a mark far out, and the centre too.", "Densities of states are of both spins, and are converged to about 5%, except beside narrow peaks and in dips. Those at the Fermi level are averaged over about 0.1 eV, so beside a steep edge they take in its tail.", "The rest of the states lies in shells that aren't named, such as most elements' outer s, or in no orbital, as between the atoms. Most metals' empty p shells aren't projected on, so their neighbours' counts and shares take in part of that weight.", "The empty d shell of Sr is projected on for the shares, and not for the counts.", "The d shell of Sr is wide enough to take in part of the neighbours' states, so its weight at the Fermi level can be too high.", "These states are calculated without spin–orbit coupling, which would split In 5p."], "values": {"filled_shells": {"Cu 3d": {"electrons_per_atom": 9.8, "centre_eV": -3.06, "lower_mark_eV": -3.7, "upper_mark_eV": -2.4}, "In 5s": {"electrons_per_atom": 1.4, "centre_eV": -6.04, "lower_mark_eV": -7.8, "upper_mark_eV": -1.9}, "In 5p": {"electrons_per_atom": 3.2, "centre_eV": -2.28, "lower_mark_eV": -4.9, "upper_mark_eV": -0.3}}, "states_at_the_fermi_level_per_eV_per_atom": 0.49, "mean_states_per_eV_per_atom_in_ranges_from_the_fermi_level": {"−1.5 to 0 eV": 0.44, "−0.3 to 0 eV": 0.48, "0 to 0.3 eV": 0.44, "0 to 1.5 eV": 0.47}, "shares_at_the_fermi_level_percent": {"In 5p": 46, "Sr 4d": 26, "Cu 3d": 13, "In 5s": 2, "the rest": 13}, "states_at_the_fermi_level_per_eV_per_atom_of_its_element": {"Sr 4d": 0.51, "Cu 3d": 0.13, "In 5s": 0.034, "In 5p": 0.91}}, "structure": {"cell": {"a": 4.479, "c": 15.998}, "sites": [["Sr", "3a", 0, 0, 0], ["Cu", "6c", 0, 0, 0.1894], ["In", "3b", 0, 0, 0.5]], "relaxed_in": "r²SCAN", "starting_structure": "a calculated one from the Alexandria database"}, "ground_state": {"method": "r²SCAN", "program": "our DFT code", "energy_above_hull_meV_per_atom": 72, "magnetic_order": "none"}, "notes_on_the_results": {"notes": ["Within 1.5 eV of the Fermi level the density of states, per eV and atom and averaged over about 0.1 eV, is highest (0.74) at +1.30 eV. Within 1.5 eV of the Fermi level it is lowest (0.26) at +0.45 eV."]}, "run_times": {"this_property": ["Our DFT code, r²SCAN single point with density of states, 2 runs (4 atoms, 10×10×10 k-mesh, 17×17×17 k-mesh for the density of states): 35 to 36 s each on 4 vCPUs (AMD EPYC).", "Of these, the runs added for the analysis of the shells (methods run: r²SCAN) used 2.3 vCPU-minutes.", "Of these, the runs added for the analysis of the Fermi level (methods run: r²SCAN) used 2.4 vCPU-minutes.", "A calculation may also rest on runs that weren't added for it."]}}